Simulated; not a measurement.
{"formula": "Zr5Co2Bi2", "space_group": "Cmce", "property": "orbital make-up of the electronic states", "method": {"name": "r²SCAN, with Löwdin's projections of the states", "program": "our DFT code", "known_error": "In our tests on 61 crystals, our DFT code and VASP agreed within 0.05 eV on a centre and 1 point on a share nine times in ten, but another choice of orbitals often changes a share by 10 to 60% of itself, and typically moves a centre by 0.1 eV, or by 0.3 for an early metal's d and 0.7 for a metal's p."}, "notes": ["Our DFT code projects the states on free atoms' orbitals, made orthogonal by Löwdin's method, and our own script averages over energy, so counts and shares are approximate.", "A shell's centre is the mean energy of the middle 80% of its filled states, over all its element's atoms, and its marks are the means around their 10% and 90% points. Its count includes its share of the bonds, so a formally empty shell has one too.", "Energies are from the Fermi level, and states are counted down to −12 eV, or −17 for Zr 4d, Bi 6s and Bi 6p. A shell may have gaps between its marks, so its centre is a mean and needn't be a level. Weight in a distant band can pull a mark far out, and the centre too.", "Densities of states are of both spins, and are converged to about 5%, except beside narrow peaks and in dips. Those at the Fermi level are averaged over about 0.1 eV, so beside a steep edge they take in its tail.", "The rest of the states lies in shells that aren't named, such as most elements' outer s, or in no orbital, as between the atoms. Most metals' empty p shells aren't projected on, so their neighbours' counts and shares take in part of that weight.", "These states are calculated without spin–orbit coupling, which would split Bi 6p.", "The remaining notes are on the crystal's structure and ground state.", "r²SCAN puts the magnetic metals Cr, Fe and Co too low in energy beside many of their compounds, so one that has been made can seem unstable, most of all where that element is among its competing phases."], "caution": "The crystal's structure or ground state is in some doubt; see the notes after the results.", "values": {"filled_shells": {"Zr 4d": {"electrons_per_atom": 3.1, "centre_eV": -1.9, "lower_mark_eV": -3.9, "upper_mark_eV": -0.3}, "Co 3d": {"electrons_per_atom": 7.8, "centre_eV": -1.87, "lower_mark_eV": -2.8, "upper_mark_eV": -0.8}, "Bi 6s": {"electrons_per_atom": 1.7, "centre_eV": -11.24, "lower_mark_eV": -11.8, "upper_mark_eV": -8.5}, "Bi 6p": {"electrons_per_atom": 3.7, "centre_eV": -2.82, "lower_mark_eV": -4.5, "upper_mark_eV": -0.8}}, "states_at_the_fermi_level_per_eV_per_atom": 0.72, "mean_states_per_eV_per_atom_in_ranges_from_the_fermi_level": {"−1.5 to 0 eV": 1.05, "−0.3 to 0 eV": 0.91, "0 to 0.3 eV": 0.62, "0 to 1.5 eV": 0.84}, "shares_at_the_fermi_level_percent": {"Zr 4d": 62, "Co 3d": 16, "Bi 6p": 9, "Bi 6s": 1, "the rest": 12}, "states_at_the_fermi_level_per_eV_per_atom_of_its_element": {"Zr 4d": 0.8, "Co 3d": 0.51, "Bi 6s": 0.017, "Bi 6p": 0.3}}, "structure": {"cell": {"a": 14.671, "b": 7.246, "c": 7.371}, "sites": [["Zr", "4a", 0, 0, 0], ["Zr", "16g", 0.109, 0.1547, 0.3381], ["Co", "8f", 0, 0.1349, 0.6266], ["Bi", "8d", 0.2099, 0, 0]], "relaxed_in": "r²SCAN", "starting_structure": "a calculated one from the Alexandria database"}, "ground_state": {"method": "r²SCAN", "program": "our DFT code", "energy_above_hull_meV_per_atom": 71, "magnetic_order": "antiferromagnetic"}, "notes_on_the_results": {"notes": ["Within 1.5 eV of the Fermi level the density of states, per eV and atom and averaged over about 0.1 eV, is highest (1.28) at the lower end of that range. Within 1.5 eV of the Fermi level it is lowest (0.52) at +0.30 eV.", "The remaining notes are on the crystal's structure and ground state.", "DFT often gives a metal weak moments that the real one lacks, so this one's may not be real."]}, "run_times": {"this_property": ["Our DFT code, r²SCAN single point with density of states (36 atoms, 75 k-points, 405-point k-mesh for the density of states, spin-polarised): 8.4 min on 16 vCPUs (AMD EPYC)."]}}